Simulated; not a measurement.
{"formula": "CaNb3O8", "space_group": "Cm", "property": "Bader charges", "method": {"name": "r²SCAN, with Bader's analysis of the density", "program": "our DFT code", "known_error": "In our tests on over 100 crystals, our DFT code's and VASP's mean charges of an element differed by 0.01 e in the median, and by about 0.3 e at most, in perchlorates, where our DFT code's match a calculation with all the electrons."}, "notes": ["Sites are numbered by element in the order of the structure's list, and are given only where an element's atoms differ by 0.05 e or more.", "A Bader charge is not an oxidation state: in a salt it's usually smaller, and in an alloy it also counts how the atoms share the space.", "Our own script averages the atoms' charges, and gives any maximum of the density on a bond between two like atoms of a non-metal or metalloid to those atoms.", "Electrons between the atoms, as in an electride, count as an atom's unless the density has a maximum there.", "The remaining notes are on the crystal's structure and ground state.", "Without a U, r²SCAN can turn an insulating oxide or halide with moments into a metal.", "r²SCAN can give a metal moments that are too large, or that the real one lacks, and can choose the wrong order."], "caution": "The crystal's structure or ground state is in some doubt; see the notes after the results.", "values": {"mean_charges_e": {"Ca": 1.6, "Nb": 2.74, "O": -1.23}, "charges_of_unlike_sites_e": {"Nb1": 2.75, "Nb2": 2.8, "Nb3": 2.66, "O1": -1.1, "O2": -1.23, "O3": -1.23, "O4": -1.16, "O5": -1.32, "O6": -1.26, "O7": -1.23, "O8": -1.28}, "mean_basin_volumes_Å3": {"Ca": 11.9, "Nb": 10.1, "O": 15.8}}, "structure": {"cell": {"a": 13.183, "b": 3.917, "c": 6.931, "beta": 105.27}, "sites": [["Ca", "2a", 0, 0, 0], ["Nb", "2a", 0.0973, 0, 0.5838], ["Nb", "2a", 0.2967, 0, 0.0075], ["Nb", "2a", 0.3896, 0, 0.5821], ["O", "2a", 0.0719, 0, 0.3218], ["O", "2a", 0.1514, 0, 0.914], ["O", "2a", 0.2503, 0, 0.6389], ["O", "2a", 0.3388, 0, 0.2988], ["O", "2a", 0.4255, 0, 0.9027], ["O", "2a", 0.5555, 0, 0.6101], ["O", "2a", 0.8161, 0, 0.0097], ["O", "2a", 0.937, 0, 0.62]], "relaxed_in": "r²SCAN", "starting_structure": "a calculated one from the Alexandria database"}, "ground_state": {"method": "r²SCAN", "program": "our DFT code", "energy_above_hull_meV_per_atom": 97, "magnetic_order": "ferromagnetic", "kind_of_order_is_decided_in_this_method": false}, "notes_on_the_results": {"notes": ["The basins leave out 2% of the cell, where the density is under 0.001 electrons per bohr³.", "The remaining notes are on the crystal's structure and ground state.", "The magnetic order is undecided, since the lowest states are too close to rank with confidence.", "The gap depends on the order: in r²SCAN and on the same k-points, another state, with opposed spins and no net moment, has a gap of 0.26 eV."]}, "run_times": {"this_property": ["Our DFT code, r²SCAN single point with Bader charges (12 atoms, 640 k-points, spin-polarised): 1.7 min on 16 vCPUs (Intel Xeon)."]}}